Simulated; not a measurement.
{"formula": "BaPd2F11", "space_group": "I4/mcm", "property": "phonon spectrum", "method": {"name": "harmonic phonons by finite displacements in r²SCAN", "program": "Our DFT code for the forces and phonopy 4.13 for the interpolation, with our own scripts for the force constants and sums", "known_error": "In our tests of r²SCAN, 11 of 136 crystals with a measured structure had an imaginary mode, and in 7 crystals whose lowest mode was at 20i to 73i cm⁻¹, VASP's lay within 9 cm⁻¹ of it."}, "notes": ["The force constants are from frozen waves at 4 distinct wavevectors, on a superlattice that is at least 17 Å across. The softest waves were calculated again with more k-points.", "The electrons are smeared by 0.15 eV, which weakens any anomaly that comes from the Fermi surface.", "The zone's boundary is listed only where a wave doubles the cell.", "The k-points can move a metal's low modes far: in our tests a denser mesh raised one by half in one metal, and made a large imaginary one real in another.", "The spectrum is that of this magnetic state, and weak moments that the real metal lacks could hide an instability.", "The dispersion's lines are in the reciprocal axes of the conventional cell, and run from Γ up to the wave that doubles the primitive cell. A point with * is interpolated, which is least sure for the lowest branches, and can make a real mode imaginary.", "A negative frequency is an imaginary one.", "Wavevectors q are in the reciprocal axes of the conventional cell.", "The remaining notes are on the crystal's structure and ground state.", "Without a U, r²SCAN can turn an insulating oxide or halide with moments into a metal.", "r²SCAN can give a metal moments that are too large, or that the real one lacks, and can choose the wrong order."], "caution": "Some of these results are doubtful; see the notes after them.", "structure": {"cell": {"a": 9.135, "c": 11.12}, "sites": [["Ba", "4a", 0, 0, 0.25], ["Pd", "8h", 0.1538, 0.6538, 0], ["F", "4d", 0, 0.5, 0], ["F", "8h", 0.2956, 0.7956, 0], ["F", "32m", 0.0519, 0.2411, 0.3794]], "relaxed_in": "r²SCAN", "starting_structure": "a calculated one from the Alexandria database"}, "values": {"has_imaginary_modes": true, "most_imaginary_frequency_cm-1": -57, "most_imaginary_at": "q = (0, 0, 1)", "highest_frequency_cm-1": 673, "optical_frequencies_at_gamma_cm-1": [-56, 26, 35, 35, 43, 44, 53, 53, 63, 65, 65, 68, 73, 78, 78, 88, 88, 99, 116, 119, 119, 136, 142, 151, 152, 152, 155, 175, 186, 194, 194, 210, 210, 214, 214, 223, 224, 224, 230, 231, 232, 235, 237, 237, 240, 240, 253, 266, 269, 273, 273, 275, 275, 281, 282, 287, 287, 304, 313, 510, 510, 524, 530, 530, 530, 537, 537, 566, 580, 602, 604, 604, 605, 605, 608, 608, 610, 669, 669, 670, 673], "frequencies_at_zone_boundary_cm-1": {"q = (0, 0, 1)": [-57, 9, 9, 36, 36, 36, 44, 47, 49, 63, 68, 68, 69, 69, 77, 78, 78, 89, 89, 90, 90, 106, 115, 115, 134, 139, 148, 148, 151, 163, 175, 190, 193, 193, 212, 212, 214, 216, 217, 222, 222, 225, 228, 233, 233, 238, 238, 240, 240, 253, 268, 272, 272, 272, 272, 272, 283, 285, 289, 289, 303, 308, 510, 510, 530, 530, 530, 532, 536, 539, 539, 542, 593, 595, 604, 604, 605, 605, 653, 660, 669, 669, 670, 673], "q = (1/2, 1/2, 0)": [-44, -36, 22, 40, 40, 47, 47, 47, 49, 51, 58, 61, 63, 64, 76, 76, 79, 86, 88, 93, 95, 105, 106, 116, 142, 145, 148, 149, 153, 154, 179, 181, 193, 194, 210, 212, 214, 218, 224, 228, 228, 230, 230, 233, 234, 234, 235, 235, 238, 239, 274, 274, 274, 275, 276, 277, 277, 278, 287, 291, 305, 307, 510, 510, 530, 530, 534, 535, 536, 538, 544, 545, 600, 601, 604, 604, 609, 616, 630, 631, 669, 670, 671, 671], "q = (1/2, 0, 1/2)": [-43, -43, 32, 32, 42, 42, 47, 47, 54, 54, 57, 57, 65, 65, 77, 77, 81, 81, 92, 92, 99, 99, 111, 111, 146, 146, 149, 149, 151, 151, 181, 181, 194, 194, 210, 210, 216, 216, 226, 226, 228, 228, 229, 229, 231, 231, 238, 238, 246, 246, 270, 270, 272, 272, 279, 279, 279, 279, 289, 289, 307, 307, 510, 510, 527, 527, 534, 534, 538, 538, 549, 549, 598, 598, 606, 606, 608, 608, 635, 635, 668, 668, 673, 673]}, "dispersion_cm-1": {"(ζ, 0, 0)": {"ζ = 0": [-56, 0, 0, 0, 26, 35, 35, 43, 44, 53, 53, 63, 65, 65, 68, 73, 78, 78, 88, 88, 99, 116, 119, 119, 136, 142, 151, 152, 152, 155, 175, 186, 194, 194, 209, 209, 214, 214, 223, 224, 224, 230, 231, 232, 235, 237, 237, 240, 240, 253, 266, 269, 273, 273, 275, 275, 281, 282, 287, 287, 304, 313, 510, 510, 524, 530, 530, 530, 537, 537, 566, 580, 602, 604, 604, 605, 605, 608, 608, 610, 669, 669, 670, 673], "ζ = 1/2*": [-44, -42, 26, 30, 44, 48, 49, 51, 51, 52, 54, 61, 63, 64, 71, 71, 82, 85, 94, 96, 99, 100, 103, 115, 144, 147, 148, 149, 151, 152, 180, 182, 193, 194, 209, 210, 214, 218, 225, 228, 228, 228, 228, 229, 230, 232, 238, 238, 246, 246, 269, 270, 271, 274, 278, 278, 280, 280, 288, 289, 306, 308, 510, 510, 526, 530, 531, 533, 538, 538, 544, 555, 598, 600, 604, 605, 606, 607, 634, 639, 667, 668, 673, 673], "ζ = 1": [-57, 9, 9, 36, 36, 36, 44, 47, 49, 63, 68, 68, 69, 69, 77, 78, 78, 89, 89, 90, 90, 106, 115, 115, 134, 139, 148, 148, 151, 163, 175, 190, 193, 193, 212, 212, 214, 216, 217, 222, 222, 225, 228, 233, 233, 238, 238, 240, 240, 253, 268, 272, 272, 272, 272, 272, 283, 285, 289, 289, 303, 308, 510, 510, 530, 530, 530, 532, 536, 539, 539, 542, 593, 595, 604, 604, 605, 605, 653, 660, 669, 669, 670, 673]}, "(ζ, ζ, 0)": {"ζ = 0": [-56, 0, 0, 0, 26, 35, 35, 43, 44, 53, 53, 63, 65, 65, 68, 73, 78, 78, 88, 88, 99, 116, 119, 119, 136, 142, 151, 152, 152, 155, 175, 186, 194, 194, 209, 209, 214, 214, 223, 224, 224, 230, 231, 232, 235, 237, 237, 240, 240, 253, 266, 269, 273, 273, 275, 275, 281, 282, 287, 287, 304, 313, 510, 510, 524, 530, 530, 530, 537, 537, 566, 580, 602, 604, 604, 605, 605, 608, 608, 610, 669, 669, 670, 673], "ζ = 1/4*": [-52, -31, 21, 25, 38, 46, 46, 48, 52, 53, 54, 57, 64, 65, 65, 73, 81, 84, 89, 91, 101, 103, 113, 115, 145, 146, 148, 150, 150, 152, 178, 183, 193, 194, 209, 210, 214, 220, 222, 225, 225, 228, 231, 232, 232, 236, 237, 237, 239, 248, 268, 271, 274, 275, 276, 276, 279, 280, 288, 289, 304, 310, 510, 510, 526, 530, 531, 532, 537, 538, 552, 562, 602, 602, 604, 606, 608, 614, 620, 621, 668, 669, 671, 673], "ζ = 1/2": [-44, -36, 22, 40, 40, 47, 47, 47, 49, 51, 58, 61, 63, 64, 76, 76, 79, 86, 88, 93, 95, 105, 106, 116, 142, 145, 148, 149, 153, 154, 179, 181, 193, 194, 210, 212, 214, 218, 224, 228, 228, 230, 230, 233, 234, 234, 235, 235, 238, 239, 274, 274, 274, 275, 276, 277, 277, 278, 287, 291, 305, 307, 510, 510, 530, 530, 534, 535, 536, 538, 544, 545, 600, 601, 604, 604, 609, 616, 630, 631, 669, 670, 671, 671]}, "(0, 0, ζ)": {"ζ = 0": [-56, 0, 0, 0, 26, 35, 35, 43, 44, 53, 53, 63, 65, 65, 68, 73, 78, 78, 88, 88, 99, 116, 119, 119, 136, 142, 151, 152, 152, 155, 175, 186, 194, 194, 209, 209, 214, 214, 223, 224, 224, 230, 231, 232, 235, 237, 237, 240, 240, 253, 266, 269, 273, 273, 275, 275, 281, 282, 287, 287, 304, 313, 510, 510, 524, 530, 530, 530, 537, 537, 566, 580, 602, 604, 604, 605, 605, 608, 608, 610, 669, 669, 670, 673], "ζ = 1/2*": [-57, 20, 20, 31, 33, 33, 42, 49, 49, 56, 58, 58, 64, 64, 69, 76, 76, 78, 97, 98, 98, 112, 113, 113, 135, 141, 150, 150, 151, 159, 175, 188, 194, 194, 211, 211, 214, 215, 219, 223, 223, 229, 230, 232, 234, 238, 238, 240, 240, 253, 268, 269, 272, 272, 274, 274, 282, 284, 288, 288, 303, 311, 510, 510, 528, 529, 529, 535, 540, 540, 543, 550, 600, 600, 600, 603, 610, 610, 634, 639, 669, 669, 670, 673], "ζ = 1": [-57, 9, 9, 36, 36, 36, 44, 47, 49, 63, 68, 68, 69, 69, 77, 78, 78, 89, 89, 90, 90, 106, 115, 115, 134, 139, 148, 148, 151, 163, 175, 190, 193, 193, 212, 212, 214, 216, 217, 222, 222, 225, 228, 233, 233, 238, 238, 240, 240, 253, 268, 272, 272, 272, 272, 272, 283, 285, 289, 289, 303, 308, 510, 510, 530, 530, 530, 532, 536, 539, 539, 542, 593, 595, 604, 604, 605, 605, 653, 660, 669, 669, 670, 673]}}, "density_of_states": {"bin_width_cm-1": 40, "percent_of_modes": [4, 14, 9, 7, 5, 17, 10, 6, 0, 0, 0, 0, 2, 9, 2, 7, 5], "percent_imaginary": 2.3}, "mean_frequency_cm-1": null, "zero_point_energy_meV_per_atom": null, "vibrational_entropy_J_per_K_mol_atoms": null, "isochoric_heat_capacity_J_per_K_mol_atoms": null}, "ground_state": {"method": "r²SCAN", "program": "our DFT code", "energy_above_hull_meV_per_atom": 40, "magnetic_order": "ferromagnetic", "kind_of_order_is_decided_in_this_method": false}, "notes_on_the_results": {"notes": ["There are imaginary modes at 4 of the 4 wavevectors that were calculated. The lowest calculated mode is 57i cm⁻¹ at the zone-boundary point q = (0, 0, 1). It has 95% of its kinetic energy on F. F moves furthest. So in r²SCAN the crystal would distort at 0 K, but that functional can invent such a mode in a magnetic metal. In our test it gave a stable ferromagnet (hcp Co) a mode of about 250i cm⁻¹ in two codes, where PBEsol has a real one at 266 cm⁻¹.", "The sums over the modes don't count as values, since they need every mode to be real. With every imaginary mode, which is 2.3% of all, taken as a real one of the same size, the sums over the zone give a mean frequency of 276 cm⁻¹, a zero-point energy of 51.2 meV per atom, and at 298 K an entropy of 28.6 and a heat capacity of 20.7 J/(K·mol of atoms). The lowest gap in the spectrum runs from 119 to 134 cm⁻¹.", "It's calculated as a metal, without LO–TO splitting, so if the real crystal has a gap, the top of each band of modes may be too low.", "The forces are those of its calculated ferromagnetic order at 0 K.", "The remaining notes are on the crystal's structure and ground state.", "The magnetic order is undecided, since the lowest states are too close to rank with confidence.", "The ground state's Fermi level lies about 0.1 eV below a gap of about 1.7 eV, with 2 holes between them for every 28 atoms."]}, "run_times": {"this_property": ["Our DFT code, r²SCAN single point, 112 runs (spin-polarised): from 31 s (28 atoms, 6×6×6 k-mesh) to 5.7 min (56 atoms, 108 k-points) on 16 vCPUs, summing to 5.8 h.", "phonopy, phonon spectrum and thermal properties from given force constants (28 atoms): 2 s on 4 vCPUs (AMD EPYC).", "phonopy, phonon density of states from given force constants (28 atoms): 1 s on 4 vCPUs (AMD EPYC).", "phonopy, phonon dispersion from given force constants (28 atoms): 1 s on 4 vCPUs (AMD EPYC).", "Together these used 93 vCPU-hours."]}}